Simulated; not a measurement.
{"formula": "K3Na2SnP3", "space_group": "Cmce", "property": "point defect", "of": {"defect": "P vacancy", "site": ["P", "16g", 0.1583, 0.2205, 0.604]}, "method": {"name": "HSE06 supercell at one k-point, with the atoms held where r²SCAN+rVV10 left them after a search in PBEsol, and corrected for its size", "program": "VASP 6.6.1, with our DFT code for the band gap and the permittivities, and pydefect 0.10.1 for the correction", "known_error": "Seven anion vacancies' levels were 0.5 eV from measured ones on average."}, "notes": ["Charges from +3 to −3 were calculated, in a supercell of 72 atoms whose images lie 10.5 Å apart. There, at one mean-value k-point, away from Γ, VASP relaxed 16 defect structures with PBEsol, and then, with r²SCAN+rVV10, the best at each charge that the defect held. A relaxation stops, often at its first step in the second functional, once it is predicted to gain under 4 meV more in the first or 8 meV in the second, and that gain is counted. One that runs out of steps may have up to 50 meV left. The size correction (after Kumagai and Oba) uses a static permittivity of 8.6 to 13.2 by axis. Of two sites it is on the one that is lowest at a charge of +3, by 0.27 eV in PBEsol. Its other charges were started only there, and on another site its levels may differ.", "The remaining notes are on the crystal's structure and ground state.", "The gap in r²SCAN+rVV10 is typically 20 to 30% too narrow, by our tests."], "caution": "Some of these results are doubtful; see the notes after them.", "structure": {"cell": {"a": 19.827, "b": 6.617, "c": 14.904}, "sites": [["K", "8f", 0, 0.2359, 0.1802], ["K", "16g", 0.1673, 0.228, 0.8239], ["Na", "8d", 0.0808, 0, 0], ["Na", "8d", 0.2446, 0, 0], ["Sn", "8d", 0.4114, 0, 0], ["P", "8f", 0, 0.2043, 0.407], ["P", "16g", 0.1583, 0.2205, 0.604]], "relaxed_in": "r²SCAN+rVV10", "starting_structure": "a calculated one from the Materials Project"}, "values": {"host_band_gap_eV": 1.82, "stable_charges": [2, 1, 0], "further_charges_may_be_stable": true, "transition_levels": [{"charges": "+2/+1", "above_valence_band_eV": 0.02, "below_conduction_band_eV": 1.81}, {"charges": "+1/0", "above_valence_band_eV": 1.5, "below_conduction_band_eV": 0.33}]}, "ground_state": {"method": "r²SCAN+rVV10", "program": "our DFT code", "energy_above_hull_meV_per_atom": 0, "magnetic_order": "none"}, "notes_on_the_results": {"notes": ["VASP then ran HSE06 on five of the defect's structures and on the perfect cell, with the atoms held. Those are the states that were stable in r²SCAN or might become so, and the hybrid hasn't tested any other charge. The valence-band top is the perfect cell's highest level, moved by r²SCAN's step from its k-point to the true top, and the gap of 1.8 eV is HSE06's by our DFT code. These values leave out spin–orbit coupling, which hardly changes the ground state's gap.", "As the Fermi level rises through the gap, the defect's charge seems to go from +2 to +1, then 0. (+2/+1) lies 0.02 eV above the valence-band top and 1.81 eV below the conduction-band bottom. (+1/0) lies 1.50 eV above the valence-band top and 0.33 eV below the conduction-band bottom. No negative state was found to be stable in the gap (though the crossing (0/−1) lies only 0.27 eV inside the conduction band).", "Counting from the valence-band top, the study from r²SCAN+rVV10's energies, in the same gap, has (+2/+1) at 0.02 eV; (+1/0) at 1.44 eV.", "At a charge of +2, with one unpaired electron and 80% of the atoms' spin on three P and one Sn, its nearest Sn (at first 2.54 Å away) moves about 0.15 Å outwards, and its 3 nearest Na (at first 2.86 to 2.96 Å away) move about 0.15 Å outwards. At a charge of +1, its nearest Sn (at first 2.54 Å away) moves about 0.1 Å inwards, and its 3 nearest Na (at first 2.86 to 2.96 Å away) move about 0.1 Å outwards. At a charge of 0, with one unpaired electron and 45% of the atoms' spin on three K and one Sn, its nearest Sn (at first 2.54 Å away) moves about 0.05 Å inwards, and its 3 nearest Na (at first 2.86 to 2.96 Å away) move about 0.05 Å outwards.", "That near the valence-band top, and at so high a charge, (+2/+1) may not lie in the gap at all, given the error of the correction for the cell's size.", "The study in r²SCAN has these doubts, which the hybrid hasn't tested. A separate search, for the crystal's doping limits, found this defect lower, with a formation energy at the valence-band top of 2.29 eV at a charge of −1, though perhaps on another site. So a stable charge or a level may be missing or wrong here."]}, "run_times": {"this_property": ["Our DFT code, r²SCAN single point (36 atoms, 12 k-points): 25 s on 4 vCPUs (AMD EPYC).", "Our DFT code, r²SCAN single point (36 atoms, 48 k-points): 17 s on 16 vCPUs (AMD EPYC).", "Our DFT code, r²SCAN single point with band energies, 3 runs (36 atoms): from 10 s (24 k-points, bands at 4 k-points) to 27 s (12 k-points, bands at 59 k-points) on 16 vCPUs (AMD EPYC), summing to 57 s.", "Our DFT code, HSE06 single point with band energies (36 atoms, 6 k-points, bands at 2 k-points): 2.8 min on 32 vCPUs (Intel Xeon).", "Our DFT code, r²SCAN DFPT Γ-point phonons, permittivity and Born charges with their ground state (36 atoms, 16 k-points, further k-points of its own for the field's response): 3.0 min on 16 vCPUs (AMD EPYC).", "pydefect, finite-size charge corrections, 24 runs: 2 to 3 s each on 4 vCPUs, summing to 54 s.", "Its runs, timed or not, include those on the perfect crystal, and the semilocal search for the defect's structures."]}}